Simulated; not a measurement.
{"formula": "Rb3Pr2BiS6", "space_group": "C2/m", "property": "orbital make-up of the electronic states", "method": {"name": "r²SCAN+rVV10, with Löwdin's projections of the states", "program": "our DFT code", "known_error": "In our tests on 61 crystals, our DFT code and VASP agreed within 0.05 eV on a centre and 1 point on a share nine times in ten, but another choice of orbitals often changes a share by 10 to 60% of itself, and typically moves a centre by 0.1 eV, or by 0.3 for an early metal's d and 0.7 for a metal's p."}, "notes": ["Our DFT code projects the states on free atoms' orbitals, made orthogonal by Löwdin's method, and our own script averages over energy, so counts and shares are approximate.", "A shell's centre is the mean energy of the middle 80% of its filled states, over all its element's atoms, and its marks are the means around their 10% and 90% points. Its count includes its share of the bonds, so a formally empty shell has one too.", "Energies are from the valence-band top, and states are counted down to −17 eV. A shell may have gaps between its marks, so its centre is a mean and needn't be a level. Weight in a distant band can pull a mark far out, and the centre too.", "The shares of the highest filled and the lowest empty state are means over any states that are degenerate with them. Those within 0.3 eV can differ, since a flatter band nearby can outweigh that state.", "The rest of the states lies in shells that aren't named, such as most elements' outer s, or in no orbital, as between the atoms. Most metals' empty p shells aren't projected on, so their neighbours' counts and shares take in part of that weight.", "The d shell of Pr is wide enough to take in part of the neighbours' states, so its weight in the filled states can be too high.", "These states are calculated without spin–orbit coupling, which would split Bi 6p and Rb 4p.", "The remaining notes are on the crystal's structure and ground state.", "Pr is calculated as trivalent, with its 4f electrons held in the core, so their moment and levels are left out. Its PAW file is pslibrary's, regenerated with an added f projector that was set by agreement with VASP.", "The gap in r²SCAN+rVV10 is usually too narrow, but the 4f levels that are left out, above all Pr's and Tb's, can really lie inside a wide gap, and make the real one narrower still.", "With spin–orbit coupling a gap in r²SCAN+rVV10 is usually too narrow, so it needn't be nearer the real one than the gap without.", "The ground state's values with spin–orbit coupling are our DFT code's without it, plus the changes that VASP finds in r²SCAN, since our DFT code can't add it with our PAW files that hold 4f electrons in the core."], "caution": "The crystal's structure or ground state is in some doubt; see the notes after the results.", "values": {"filled_shells": {"Rb 4p": {"electrons_per_atom": 6.0, "centre_eV": -10.06, "lower_mark_eV": -10.5, "upper_mark_eV": -9.9}, "Pr 5d": {"electrons_per_atom": 1.8, "centre_eV": null, "lower_mark_eV": null, "upper_mark_eV": -0.8}, "Bi 6s": {"electrons_per_atom": 2.0, "centre_eV": -9.37, "lower_mark_eV": -12.3, "upper_mark_eV": -2.6}, "Bi 6p": {"electrons_per_atom": 2.1, "centre_eV": null, "lower_mark_eV": null, "upper_mark_eV": -2.2}, "S 3p": {"electrons_per_atom": 4.9, "centre_eV": -1.28, "lower_mark_eV": -2.7, "upper_mark_eV": -0.4}}, "shares_within_0.3_eV_of_the_valence_band_top_percent": {"S 3p": 80, "Bi 6s": 10, "Pr 5d": 7, "the rest": 3}, "shares_within_0.3_eV_of_the_conduction_band_bottom_percent": {"Pr 5d": 68, "S 3p": 8, "Bi 6p": 2, "the rest": 22}, "shares_of_the_highest_filled_state_percent": {"S 3p": 83, "Bi 6s": 10, "Pr 5d": 5, "the rest": 3}, "shares_of_the_lowest_empty_state_percent": {"Pr 5d": 66, "S 3p": 8, "the rest": 25}}, "structure": {"cell": {"a": 7.275, "b": 12.602, "c": 8.006, "beta": 107.63}, "sites": [["Rb", "2a", 0, 0, 0], ["Rb", "4g", 0, 0.3341, 0], ["Pr", "4h", 0, 0.1667, 0.5], ["Bi", "2d", 0, 0.5, 0.5], ["S", "4i", 0.2364, 0, 0.7018], ["S", "8j", 0.2328, 0.3346, 0.702]], "relaxed_in": "r²SCAN+rVV10", "starting_structure": "a calculated one from the Alexandria database"}, "ground_state": {"method": "r²SCAN+rVV10", "program": "our DFT code", "energy_above_hull_meV_per_atom": 0, "magnetic_order_without_4f_moments": "none"}, "notes_on_the_results": {"notes": ["Part of Pr 5d lies far down, among the s bands, which pull its lower mark down to −11.0 eV, and can pull its centre too, which comes out at −2.59 eV, so neither is given as a value.", "Part of Bi 6p lies far down, among the s bands, which pull its lower mark down to −10.6 eV, and can pull its centre too, which comes out at −3.50 eV, so neither is given as a value.", "The highest energy at which Rb 4p holds most of the states is −9.61 eV, and the next band begins 0.60 eV above that.", "The remaining notes are on the crystal's structure and ground state.", "The ground state's band edges weren't searched for again with spin–orbit coupling, so its gap with that may be too wide."]}, "run_times": {"this_property": ["Our DFT code, r²SCAN+rVV10 single point with density of states (12 atoms, 4×4×4 k-mesh, 648-point k-mesh for the density of states): 84 s on 16 vCPUs (Intel Xeon)."]}}